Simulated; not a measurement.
{"formula": "CaMgSi", "space_group": "Pnma", "property": "vacancy", "of": {"defect": "Mg vacancy", "charge": 0}, "method": {"name": "r²SCAN supercell, relaxed in a fixed cell", "program": "dft", "known_error": "In 25 pure metals the vacancy's energy was 0.3 eV from the measured one on average and up to 1.1 eV off, and five vacancies other than O's in compounds with a gap were 0.2 to 1.1 eV too low; no alloy or metallic compound was checked, and of magnetic compounds only two oxides, whose O vacancies were 0.3 and 0.9 eV too high."}, "notes": ["Only the neutral defect was calculated, though in a crystal with a gap a charged one may cost less."], "caution": "The crystal's structure or ground state is in some doubt; see the notes after the results.", "values": {"formation_energy_with_its_atom_put_in_its_element_eV": null, "element_as": null, "change_of_net_moment_muB": null}, "structure": {"cell": {"a": 7.473, "b": 4.426, "c": 8.272}, "sites": [["Ca", "4c", 0.0189, 0.25, 0.1811], ["Mg", "4c", 0.1435, 0.25, 0.5639], ["Si", "4c", 0.271, 0.25, 0.8861]], "relaxed_in": "r²SCAN", "starting_structure": "a measured one from the Crystallography Open Database"}, "ground_state": {"method": "r²SCAN", "program": "dft", "energy_above_hull_meV_per_atom": 0, "magnetic_order": "none"}, "notes_on_the_results": {"notes": ["Its energy isn't settled. The electrons or holes that it frees crowd the bands of so small a supercell, which can make its energy far too high. In a supercell of 72 atoms that repeats every 11.1 Å, the calculation gave 1.37 eV for the vacancy, against hcp Mg (space group P6_3/mmc). That is after 0.51 eV was taken off, by an estimate, for electrons or holes that crowd the bands. A lone vacancy's energy in this crystal may be very different, so nothing here counts as a value. A learned potential (PET-OMat) gave DFT its first guess.", "The remaining notes are on the crystal's structure and ground state.", "Learned potentials relaxed some other structures of this formula and put them higher, and DFT didn't calculate them, so one may still be lower.", "In r²SCAN, a gap as narrow as this crystal's is often half the real one, or less."]}, "run_times": {"this_property": ["The learned potential PET-OMat, relaxations of a supercell with a vacancy (71 atoms, 1 defect position): 43 s on 16 vCPUs (AMD EPYC).", "r²SCAN relaxation in a fixed cell, 2 runs (8 k-points, 4 steps): 36 s (71 atoms) and 36 s (72 atoms) on 16 vCPUs (AMD EPYC).", "r²SCAN single point, 4 runs (71 atoms): from 23 s (8 k-points) to 82 s (32 k-points) on 16 vCPUs (AMD EPYC), summing to 3.7 min.", "r²SCAN single point, 2 runs (12 atoms): 9 s (48 k-points) and 17 s (192 k-points) on 4 vCPUs (AMD EPYC).", "Together these used 92 vCPU-minutes.", "Its runs, timed or not, include those on the perfect crystal, but not any shared ones behind its element's energy."]}}